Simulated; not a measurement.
{"material": "amorphous Hf₄₆Al₄₄La₅Si₅ oxynitride with 5% N", "nominal_atomic_percent": {"Al": 16.22, "Hf": 16.96, "La": 1.84, "N": 3.16, "O": 59.97, "Si": 1.84}, "how_its_cells_were_made": "The learned potential PET-MAD-S 1.6 cooled 6 melts of about 100 atoms (starting temperature 4100 to 4400 K) at 89 to 96 K/ps, with its pressure corrected to DFT's, to 45% of their starting temperature, and then to 300 K in a few ps. VASP, in r²SCAN+rVV10 without spin, then relaxed each glass's atoms and volume at 0 K. Springs kept the hot anions from pairing. So fast a quench leaves more disorder than a real glass has, and the composition may really crystallise or unmix.", "cell": "Number 4 of 6. One cell's values scatter about the glass's.", "atoms_in_the_cell": {"Al": 16, "Hf": 17, "La": 2, "N": 4, "O": 59, "Si": 2}, "structure": {"method": "A learned potential's quench, last relaxed in r²SCAN+rVV10 by our DFT code.", "cubic_cell_side_angstrom": 10.677, "positions_angstrom": {"Al": [[1.83, 5.7, 1.27], [0.07, 6.84, 6.52], [1.48, 2.06, 0.65], [1.09, 6.28, 3.63], [8.09, 8.88, 7.59], [5.52, 9.19, 5.83], [5.77, 6.54, 7.21], [7.98, 10.14, 4.72], [10.54, 8.4, 9.46], [0.09, 9.43, 4.76], [2.35, 10.44, 2.65], [9.33, 2.77, 10.58], [4.05, 6.98, 4.74], [8.76, 7.17, 4.89], [0.62, 8.84, 1.59], [2.76, 9.96, 10.04]], "Hf": [[3.81, 6.01, 9.65], [4.17, 4.07, 6.02], [9.79, 4.22, 5.07], [3.42, 2.84, 9.03], [2.2, 2.94, 3.44], [8.19, 4.22, 7.59], [5.42, 8.69, 9.26], [6.7, 4.64, 4.34], [7.37, 2.42, 2.07], [2.45, 8.57, 7.33], [6.08, 1.14, 7.71], [3.35, 0.97, 5.78], [4.46, 8.03, 1.49], [4.5, 4.06, 1.67], [9.85, 1.61, 3.4], [0.47, 4.88, 8.9], [8.43, 10.29, 10.24]], "La": [[10.48, 1.04, 7.41], [7.85, 6.14, 10.49]], "N": [[6.59, 8.96, 4.45], [5.23, 5.85, 5.63], [10.35, 6.25, 4.71], [8.48, 3.36, 3.69]], "O": [[4.33, 7.23, 8.09], [2.49, 6.35, 4.62], [7.05, 0.6, 0.69], [1.45, 6.78, 7.73], [4.74, 10.08, 0.31], [3.8, 4.68, 7.95], [1.4, 9.19, 9.05], [10.25, 5.17, 7.09], [1.02, 7.15, 1.96], [7.1, 2.69, 8.0], [9.27, 1.7, 1.46], [6.56, 8.24, 1.72], [3.57, 9.16, 2.75], [5.27, 2.0, 1.54], [4.44, 4.15, 10.29], [3.9, 8.48, 5.74], [5.11, 1.58, 9.6], [1.89, 5.54, 10.22], [6.75, 10.39, 8.92], [8.03, 5.19, 5.75], [1.32, 4.78, 2.67], [9.24, 4.2, 9.28], [2.63, 2.84, 5.5], [3.04, 0.94, 3.8], [10.1, 6.71, 9.66], [3.86, 9.81, 8.47], [9.98, 9.09, 0.42], [7.62, 8.32, 9.51], [7.61, 6.6, 3.63], [0.42, 2.92, 4.34], [0.35, 3.26, 0.07], [2.41, 1.2, 10.04], [0.87, 9.54, 3.2], [3.61, 5.98, 1.35], [9.38, 2.86, 6.55], [7.85, 3.55, 0.51], [7.99, 0.75, 3.52], [9.19, 8.82, 4.3], [6.33, 4.29, 2.38], [1.99, 10.65, 6.69], [1.55, 3.24, 8.35], [5.85, 3.21, 5.46], [0.81, 8.49, 6.03], [5.56, 6.89, 10.4], [8.97, 7.59, 6.66], [1.1, 1.4, 2.28], [10.26, 0.4, 5.06], [5.07, 7.03, 3.27], [7.87, 10.4, 6.51], [3.43, 8.1, 10.36], [5.2, 0.21, 6.07], [6.89, 5.68, 8.26], [9.27, 1.28, 9.53], [2.78, 3.03, 1.38], [3.94, 4.02, 3.63], [4.22, 2.16, 7.32], [1.88, 9.91, 0.95], [6.32, 8.31, 7.23], [9.53, 9.54, 8.49]], "Si": [[5.48, 0.88, 0.35], [6.55, 7.81, 3.28]]}}, "density": {"method": "The volume that VASP's r²SCAN+rVV10 gave after the learned potential's quench.", "known_error": "It was 4% from the measured density (root mean square) in 45 oxide glasses and dense films.", "g_per_cm3": 6.55}, "thermal_conductivity": {"method": "Calculated by the harmonic theory of Allen and Feldman, in r²SCAN+rVV10 without spin, by our plane-wave PAW DFT code. That relaxed the cell's atoms again at its volume, to 0.003 eV/Å, and found its force constants by perturbation theory, at 500 eV and Γ. They were interpolated to 4×4×4 wavevectors, with the long-ranged forces of the Born charges. A mode's diffusivity sums its couplings to the others by the heat flux, and we gave that sum's delta function a Gaussian's standard deviation of 1.3 meV, which is four spacings of the lower half of the modes. The modes have Bose–Einstein statistics, and the structure is frozen at every temperature. Anharmonicity, the long free paths of sound waves, any electrons' heat and a film's interfaces are left out.", "known_error": "It usually reads low, and it failed its check on films. For about 55 bulk oxide glasses at room temperature, it gave a median 0.8 of the measured value, and 0.65 to 1.1 for eight in ten. About a quarter of those were measured as diffusivities, which we multiplied by our own heat capacities. For 19 oxide and nitride films the median was 0.8 too, but that range was 0.5 to 1.6, and it predicted the changes between one laboratory's films no better than assuming none. In–Zn and In–Ga–Zn oxides read 0.45 to 0.75, and no oxide of Hf or Zr could be checked. Other temperatures are nearly unchecked, and the cold values can be much lower still, as Si₃N₄'s was at 100 K.", "cautions": ["Some of these results are doubtful; see the notes after them."], "at_300_k_w_per_m_k": 0.812, "along_x_y_and_z_at_300_k_w_per_m_k": [0.866, 0.776, 0.794], "by_temperature_w_per_m_k": {"100 K": 0.354, "150 K": 0.514, "200 K": 0.642, "250 K": 0.74, "300 K": 0.812, "400 K": 0.905, "500 K": 0.959, "600 K": 0.992}, "notes_on_the_results": {"cautions": ["In this cell, some interpolated modes away from Γ are imaginary, and are left out."]}}, "dielectric_response": {"method": "Perturbation theory in r²SCAN+rVV10 by our DFT code, on a shifted 2×2×2 mesh, with the ions' part from the harmonic modes at Γ. One soft mode can dominate that part in a cell.", "known_error": "These weren't themselves checked against measurements. In 356 oxide cells both constants were a median 2% above those of a method in VASP, whose static constant erred by about 25% against measured oxides. That one was 1.6 to 1.8 times too high for five of nine films with much La or Zr, and only 0.4 to 0.6 of the four highest measured constants, those of Nb₂O₅, SrTa₂O₆, LaLuO₃ and a bismuth borate.", "electronic_dielectric_constant": 3.73, "static_dielectric_constant": 15.6, "mean_born_charges_e": {"Al": 2.88, "Hf": 4.66, "La": 4.22, "N": -2.55, "O": -2.21, "Si": 3.33}}, "run_times": ["r²SCAN+rVV10 relaxation, perturbation theory with a field and Allen–Feldman sums in our DFT code (100 atoms): 597 s on 16 vCPUs (AMD EPYC)."]}